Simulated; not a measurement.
{"formula": "IrI2Cl", "space_group": "C2/m", "property": "orbital make-up of the electronic states", "method": {"name": "r²SCAN+rVV10, with Löwdin's projections of the states", "program": "our DFT code", "known_error": "In our tests on 61 crystals, our DFT code and VASP agreed within 0.05 eV on a centre and 1 point on a share nine times in ten, but another choice of orbitals often changes a share by 10 to 60% of itself, and typically moves a centre by 0.1 eV, or by 0.3 for an early metal's d and 0.7 for a metal's p."}, "notes": ["Our DFT code projects the states on free atoms' orbitals, made orthogonal by Löwdin's method, and our own script averages over energy, so counts and shares are approximate.", "A shell's centre is the mean energy of the middle 80% of its filled states, over all its element's atoms, and its marks are the means around their 10% and 90% points. Its count includes its share of the bonds, so a formally empty shell has one too.", "Energies are from the valence-band top, and states are counted down to −12 eV, or −17 for I 5p and Cl 3p. A shell may have gaps between its marks, so its centre is a mean and needn't be a level. Weight in a distant band can pull a mark far out, and the centre too.", "The shares of the highest filled and the lowest empty state are means over any states that are degenerate with them. Those within 0.3 eV can differ, since a flatter band nearby can outweigh that state.", "The rest of the states lies in shells that aren't named, such as most elements' outer s, or in no orbital, as between the atoms. Most metals' empty p shells aren't projected on, so their neighbours' counts and shares take in part of that weight.", "These states are calculated without spin–orbit coupling, which would split I 5p and Ir 5d.", "The remaining notes are on the crystal's structure and ground state.", "In our tests on compounds of Rh, Ir, Pd, Pt or Au with oxygen or a halogen, the gap in r²SCAN+rVV10 was typically 30 to 50% narrower than HSE06's, which may itself be too wide."], "values": {"filled_shells": {"Ir 5d": {"electrons_per_atom": 7.7, "centre_eV": -2.54, "lower_mark_eV": -5.2, "upper_mark_eV": -0.5}, "I 5p": {"electrons_per_atom": 5.0, "centre_eV": -2.94, "lower_mark_eV": -5.2, "upper_mark_eV": -0.6}, "Cl 3p": {"electrons_per_atom": 5.3, "centre_eV": -4.08, "lower_mark_eV": -5.9, "upper_mark_eV": -1.4}}, "shares_within_0.3_eV_of_the_valence_band_top_percent": {"I 5p": 56, "Ir 5d": 39, "Cl 3p": 4, "the rest": 1}, "shares_within_0.3_eV_of_the_conduction_band_bottom_percent": {"Ir 5d": 50, "I 5p": 28, "Cl 3p": 14, "the rest": 8}, "shares_of_the_highest_filled_state_percent": {"I 5p": 52, "Ir 5d": 42, "Cl 3p": 6, "the rest": 1}, "shares_of_the_lowest_empty_state_percent": {"Ir 5d": 56, "I 5p": 18, "Cl 3p": 16, "the rest": 9}}, "structure": {"cell": {"a": 6.719, "b": 11.167, "c": 6.713, "beta": 108.14}, "sites": [["Ir", "4g", 0, 0.1611, 0], ["I", "8j", 0.2437, 0.3261, 0.2325], ["Cl", "4i", 0.1987, 0, 0.2074]], "relaxed_in": "r²SCAN+rVV10", "starting_structure": "a calculated one, made by putting other elements into a structure from the Materials Project or the Crystallography Open Database and relaxing it with the learned potential PET-OMat"}, "ground_state": {"method": "r²SCAN+rVV10", "program": "our DFT code", "energy_above_hull_meV_per_atom": 18, "magnetic_order": "none"}, "run_times": {"this_property": ["Our DFT code, r²SCAN+rVV10 single point with density of states (8 atoms, 100 k-points, 900-point k-mesh for the density of states): 35 s on 16 vCPUs (Intel Xeon)."]}}